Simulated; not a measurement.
{"formula": "Sc2Mg2Zn", "space_group": "Cmmm", "property": "magnetic ground state among collinear orders", "method": {"name": "r²SCAN", "program": "dft", "known_error": "On metals with no moment on V to Ni or in an f shell in our tests, it told rightly whether a magnet has a net moment or is an antiferromagnet in 4 of 7, gave moments to 7 of 18 that have no magnetic order, and made weak magnets' moments several times too large. Its competing phases and elements may have used any of our builds. Put on one zero, their energies agreed within 0.13 meV per atom in nine of ten, but about one magnetic run in fifty ended in another state."}, "caution": "Some of these results are doubtful; see the notes after them.", "structure": {"cell": {"a": 3.169, "b": 22.174, "c": 3.145}, "sites": [["Sc", "4i", 0, 0.0812, 0], ["Mg", "4j", 0, 0.3122, 0.5], ["Zn", "2c", 0.5, 0, 0.5]], "relaxed_in": "r²SCAN", "starting_structure": "a calculated one from the Alexandria database"}, "values": {"magnetic_order": "none", "kind_of_order_is_decided_in_this_method": true, "net_moment_μB_per_formula_unit": 0.0}, "ground_state": {"method": "r²SCAN", "program": "dft", "energy_above_hull_meV_per_atom": 91}, "notes_on_the_results": {"notes": ["Another structure of this formula, one built by analogy with a form of Sc₂Mg₂Co, in space group I4/mmm, lies 81 meV per atom below the crystal.", "No lower state came from starting with parallel or opposed spins."]}}